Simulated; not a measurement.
{"formula": "Rb3PuV2O8", "space_group": "P-3m1", "property": "magnetic ground state among collinear orders", "method": {"name": "r²SCAN", "program": "dft", "known_error": "On compounds of Ce, Yb and the actinides in our tests, it told rightly whether a magnet has a net moment or is an antiferromagnet in 29 of 41, and gave moments to 30 of 43 that have no magnetic order."}, "notes": ["The moments are spins alone, and a site's is that within a sphere whose radius is about 0.4 of its atom's shortest bond.", "The values with spin–orbit coupling rest on a further run, with no atom moved and the spins started along c. All the others leave it out. A small change in an actinide's spin doesn't show that the coupling matters little.", "A partly filled 5f shell has several states in r²SCAN, and a calculation can end in one that is up to 0.1 eV per atom above the lowest, with another gap and another ranking of the magnetic orders.", "The moments on plutonium are the spins alone, without the orbital moment, which opposes the spin and is usually as large or larger. The real moments on plutonium, and their order, may be quite different, or they may vanish. With five 5f electrons plutonium's real moment is about 1 μB at most, and with six it is zero, so a larger spin here doesn't mean a larger real moment.", "r²SCAN puts the filled 5f levels of plutonium too high and the empty ones too low, so the real gap may be much wider than r²SCAN's, as it was by 1.5 to 2 eV in our tests of three dioxides.", "The ground state's two gaps alone don't show whether spin–orbit coupling has inverted the bands.", "With spin–orbit coupling a gap in r²SCAN is usually too narrow, unless the bands are inverted, so it needn't be nearer the real one than the gap without."], "caution": "Some of these results are doubtful; see the notes after them.", "structure": {"cell": {"a": 6.054, "c": 7.922}, "sites": [["Rb", "1a", 0, 0, 0], ["Rb", "2d", "1/3", "2/3", 0.3033], ["Pu", "1b", 0, 0, 0.5], ["V", "2d", "1/3", "2/3", 0.7524], ["O", "2d", "1/3", "2/3", 0.9604], ["O", "6i", 0.1772, 0.8228, 0.6768]], "relaxed_in": "r²SCAN", "starting_structure": "a calculated one from the Alexandria database"}, "values": {"magnetic_order": "ferromagnetic", "kind_of_order_is_decided_in_this_method": false, "net_moment_μB_per_formula_unit": 5.0, "magnetisation_T": 0.23, "site_moments_μB": {"Pu": 4.29, "V": 0.06}, "with_spin_orbit": {"sizes_of_spin_moments_μB": {"Pu": 4.12}, "net_spin_moment_μB_per_formula_unit": 4.85}, "without_it_on_the_same_k_points": {"sizes_of_spin_moments_μB": {"Pu": 4.29}, "net_spin_moment_μB_per_formula_unit": 5.0}, "list_of_orders_from_another_structure_or_filling": [{"order": "spins opposed in 2/3 of the Pu–Pu pairs at 6.09 Å and none at 7.86 Å", "energy_meV_per_magnetic_atom": -197}, {"order": "spins opposed in 2/3 of the Pu–Pu pairs at 6.09 Å and all at 7.86 Å", "energy_meV_per_magnetic_atom": -197}, {"order": "spins opposed in none of the Pu–Pu pairs at 6.09 Å and all at 7.86 Å", "energy_meV_per_magnetic_atom": -0.1}, {"order": "parallel spins", "energy_meV_per_magnetic_atom": 0}]}, "ground_state": {"method": "r²SCAN", "program": "dft", "energy_above_hull_meV_per_atom": 7}, "notes_on_the_results": {"notes": ["By their coarse meshes of k-points, the list's energies can be several meV off.", "The magnetic order is undecided, since an order that lay near or below parallel spins in rougher runs has no final run on this structure. The values are for the lowest that has one.", "This is the lowest state found from six collinear starts. The list's distances and energies, per Pu, are from rougher runs with fewer k-points, on the structure to which parallel spins first relaxed. With the two compared states relaxed and with the full k-points, the best other state lies 2.9 meV per Pu higher. In the list, the states at −0.1 and 0 are metals.", "Parallel spins gain 224 meV per Pu on leaving the crystal's symmetry, under which the electrons share a degenerate level's orbitals equally. That comes from filling some of those orbitals rather than others, together with the distortion, and mostly from the filling if the atoms hardly move.", "Spin–orbit coupling, which the search of orders leaves out, splits an f shell's levels by itself, so the real crystal may gain nothing by distorting.", "A distortion to a lower symmetry strains the crystal by up to 0.3% and shifts atoms by up to 0.01 Å, which is averaged out in the structure that is given.", "Another order, which lay 0.1 meV per Pu below parallel spins in the rougher runs, has no final run on this state's structure. So their lead may be smaller.", "The list is from before parallel spins gained 224 meV per Pu, so its differences hold much of that gain, and aren't couplings of the spins."]}}